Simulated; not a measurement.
{"formula": "La2MgPtO6", "space_group": "P2_1/c", "property": "point defect", "of": {"defect": "interstitial H"}, "method": {"name": "r²SCAN supercell at one k-point, searched from several starting structures in PBEsol, corrected for its size, and set against HSE06's band edges", "program": "VASP 6.6.1, with our DFT code for the band edges and the permittivity, and pydefect 0.10.1 for the correction", "known_error": "This sort of defect wasn't checked systematically, but donors' levels deeper than 0.1 eV were 0.4 eV from measured ones on average, and anion vacancies' 0.6 eV; formation energies were 0.5 eV off for Schottky and Frenkel pairs, nearly all in halides, and a like calculation of neutral oxygen vacancies was 0.8 eV off."}, "notes": ["Charges from +1 to −1 were calculated, in a supercell of 80 atoms whose images lie 11.2 Å apart. There, at one mean-value k-point, away from Γ, VASP relaxed twelve defect structures with PBEsol, and then, with r²SCAN, the best at each charge that the defect held. A relaxation stops, often at its first step in the second functional, once it is predicted to gain under 4 meV more in the first or 8 meV in the second, and that gain is counted. One that runs out of steps may have up to 50 meV left. The size correction (after Kumagai and Oba) uses a static permittivity of 18.6 to 19.2 by axis.", "Only its likeliest places were calculated, so a lower one may have been missed. Only the nearest neighbours are listed, so longer bonds may be left out. In such a compound of Pt, HSE06's gap may be too wide as well as too narrow, and the levels' depths err with it. The edges' error also passes into the formation energies of charged states, and of those with a shallow or localised carrier.", "The remaining notes are on the crystal's structure and ground state.", "In our tests on compounds of Rh, Ir, Pd, Pt or Au with oxygen or a halogen, the gap in r²SCAN was typically 30 to 50% narrower than HSE06's, which may itself be too wide."], "caution": "Some of these results are doubtful; see the notes after them.", "values": {"host_band_gap_eV": 3.9, "stable_charges": [1, -1], "transition_levels": [{"charges": "+1/-1", "above_valence_band_eV": 2.38, "below_conduction_band_eV": 1.52}], "formation_energy_with_fermi_level_at_valence_band_top_eV": {"+1": -0.24, "0": 2.37, "-1": 4.51}, "formation_energy_with_fermi_level_in_mid_gap_eV": 1.71, "growth_for_these_energies": {"favours_the_defect": "most", "chemical_potentials_from_elements_at_0_K_eV": {"H": -1.03}, "in_equilibrium_with": ["elemental Pt", "solid MgO from the Materials Project", "solid La(OH)₃ from the Materials Project", "solid LaO(OH) from the Materials Project"]}, "capture_of_a_carrier": {"charge_before": -1, "captures": "hole", "zero_phonon_line_eV": 2.13, "relaxation_energy_eV": 1.15, "mean_phonon_energy_meV": null, "huang_rhys_factor": null, "classical_barrier_to_nonradiative_capture_eV": null, "emission_peak_if_radiative_eV": 0.99, "emission_width_at_300_K_eV": 0.69}}, "structure": {"cell": {"a": 5.589, "b": 5.642, "c": 9.692, "beta": 125.23}, "sites": [["La", "4e", 0.2589, 0.0414, 0.7498], ["Mg", "2a", 0, 0, 0], ["Pt", "2d", 0.5, 0, 0.5], ["O", "4e", 0.1695, 0.0187, 0.2519], ["O", "4e", 0.2567, 0.7087, 0.0443], ["O", "4e", 0.3372, 0.2129, 0.0446]], "relaxed_in": "r²SCAN", "starting_structure": "a calculated one from the Open Quantum Materials Database"}, "ground_state": {"method": "r²SCAN", "program": "our DFT code", "energy_above_hull_meV_per_atom": 0, "magnetic_order": "none"}, "notes_on_the_results": {"notes": ["Aligned by the mean electrostatic potential, HSE06's valence-band top lies 0.86 eV below r²SCAN's, and its conduction-band bottom 0.48 eV above r²SCAN's, whose gap is 2.56 eV with the supercell's settings. These values leave out spin–orbit coupling, which narrows the ground state's gap by 0.09 eV. Unless it is said below, a deep level stays put while those edges move, so its depth changes by that edge's shift.", "The level (+1/−1) takes more than one electron at once (negative U), and there the charge 0 lies 0.24 eV higher.", "At a charge of +1, it has 1 O at 0.99 Å. At a charge of −1, it has 1 O at 1.04 Å, and one O atom has moved 0.8 Å away from it.", "From H₂ gas at 1000 K and 1 bar, whatever else that would form, H⁺ costs −0.57 eV with the Fermi level at the valence-band top.", "At a charge of −1 the defect can capture a hole from the valence-band top, which frees 2.13 eV. The atoms then rearrange, by 9.5 amu^½ Å in mass-weighted distance, and give 1.15 eV to phonons, so the emission peaks at 0.99 eV. Of that relaxation, 0.25 eV is the correction for the cell's size, mostly for the ions' polarisation beyond it. The motion and its forces are only those within the cell. An atom moves by 1.5 Å or more, so that distance is too long if a like site lies nearer. By the forces that set off that motion, the phonons' mean energy is 63 meV, and so the Huang–Rhys factor is 18. That makes the band 0.63 eV wide at half its height in the cold, and 0.69 eV at 300 K. The two states' parabolas cross 0.21 eV up, which is the classical barrier to capture without light. Any error in HSE06's gap passes into these energies. This capture is at the level (0/−1), 2.13 eV above the valence-band top and 1.77 eV below the conduction-band bottom. That isn't among the levels above, since the state at a charge of 0 misses being stable by 0.24 eV where it comes nearest. In that state, with one unpaired electron and 63% of the atoms' spin on one Pt, it has 1 O at 0.97 Å. One pair of parabolas doesn't describe so long a move, so the phonons' energy, the Huang–Rhys factor and the barrier can't be trusted. The hole is taken from its band's edge, though by this method it first traps itself in this crystal, by 0.34 eV, which would lower the zero-phonon line by as much. In our tests in GaN, this method's emission peaks were 0.15 to 0.9 eV too low.", "H is bonded at −1 as it is at +1, so it isn't a hydride there, and the two electrons are on the host.", "H₂ and O₂ are taken as no richer than at 1000 K and 1 bar, and all else is at 0 K. Steam and hydrogen's other gaseous compounds are counted only as solids at 0 K, so in a crystal that hydrogen reduces easily the true formation energy is higher. With the Fermi level less than 0.24 eV above the valence-band top its energy is below zero, so it would form until it had pushed the Fermi level back."]}, "run_times": {"this_property": ["Our DFT code, r²SCAN single point (20 atoms, 36 k-points): 13 s on 4 vCPUs (AMD EPYC).", "Our DFT code, HSE06 single point with band energies (20 atoms, 32 k-points, bands at 1 k-point): 1.9 min on 16 vCPUs (AMD EPYC).", "Our DFT code, r²SCAN single point with band energies (20 atoms, 72 k-points, bands at 4 k-points): 22 s on 4 vCPUs (AMD EPYC).", "Our DFT code, r²SCAN DFPT Γ-point phonons, permittivity and Born charges with their ground state (20 atoms, 75 k-points, further k-points of its own for the field's response): 63 s on 16 vCPUs (AMD EPYC).", "pydefect, finite-size charge corrections, 13 runs: 1 to 2 s each on 4 vCPUs (Intel Xeon), summing to 25 s.", "Its runs, timed or not, include those on the perfect crystal, and any on an element, but not those behind its hull of competing phases."]}}